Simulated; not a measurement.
{"formula": "YNi2Al", "space_group": "P6_3/mmc", "property": "plasma frequency and Fermi velocity", "method": {"name": "r²SCAN", "program": "The DFT code and BoltzTraP2 26.3.1", "known_error": "In our tests on 28 metals, its plasma frequencies missed the measured ones by 13% in the median and were mostly too high, most of all in the magnets Fe and FeSn, at 1.7 and 2.6 times the measured."}, "notes": ["BoltzTraP2 interpolated the bands from 312 irreducible k-points. The sums over the Fermi surface are at 300 K, without spin–orbit coupling. The plasma frequency is Drude's, unscreened. All electrons are taken to have one mean free path λ, which isn't calculated. Correlations that make electrons heavier are left out."], "values": {"plasma_frequency_eV": 5.07, "rms_fermi_velocity_1e5_m_per_s": 5.47, "resistivity_times_mean_free_path_1e-16_ohm_m2": 11.1, "lowest_plasma_frequency_eV": 4.26, "highest_plasma_frequency_eV": 5.44, "resistivity_times_mean_free_path_along_best_axis_1e-16_ohm_m2": 10.0, "resistivity_times_mean_free_path_along_worst_axis_1e-16_ohm_m2": 14.2}, "structure": {"cell": {"a": 4.116, "c": 9.003}, "sites": [["Y", "2c", "1/3", "2/3", 0.25], ["Ni", "4f", "1/3", "2/3", 0.5576], ["Al", "2a", 0, 0, 0]], "relaxed_in": "r²SCAN", "starting_structure": "a calculated one from the Alexandria database"}, "ground_state": {"method": "r²SCAN", "program": "dft", "energy_above_hull_meV_per_atom": 5, "magnetic_order": "none"}, "notes_on_the_results": {"notes": ["The plasma frequency is 5.44 eV in the ab plane and 4.26 along c, with a root mean square of 5.07. On their own k-mesh, these sums have 0.54 states per eV and atom at the Fermi level.", "The resistivity times λ is 10.0 × 10⁻¹⁶ Ω m² in the ab plane and 14.2 along c, with a harmonic mean of 11.1."]}, "run_times": {"this_property": ["r²SCAN single point with band energies, 2 runs (8 atoms, 500 k-points): 12 s (bands at 48 k-points) and 18 s (bands at 150 k-points) on 4 vCPUs (AMD EPYC).", "r²SCAN single point with band energies, 3 runs (8 atoms, 500 k-points): from 7 s (bands at 312 k-points) to 9 s (bands at 320 k-points) on 16 vCPUs (AMD EPYC), summing to 24 s.", "BoltzTraP2, band interpolation and Boltzmann transport, 3 runs (8 atoms, 5 bands): from 6 s (48 irreducible k-points) to 8 s (312 irreducible k-points) on 4 vCPUs (AMD EPYC), summing to 20 s.", "Together these used 9.7 vCPU-minutes."]}}